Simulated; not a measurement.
{"material": "amorphous In₉₂Mg₈ oxide", "family": "amorphous oxide semiconductors", "design": {"base": "In", "second": "Mg", "second_percent": 8, "third": null, "third_percent": 0, "fourth": null, "fourth_percent": 0}, "nominal_atomic_percent": {"In": 37.4, "Mg": 3.25, "O": 59.35}, "method": "One cell of this glass, which learned potentials quenched from the melt and DFT then relaxed. One cell's values scatter about the glass's. Springs kept the hot anions from pairing. So fast a quench leaves more disorder than a real glass has, and the composition may really crystallise or unmix. VASP then calculated the cells in r²SCAN+rVV10 at one k-point, without spin. A cell counts as relaxed if no force is over 0.15 eV/Å. A learned potential proposes how the ions follow a strain or a field, and directions in which it slides are pinned. That can leave one cell's modulus a fifth too high. The moduli are Voigt's averages, an upper bound. Neighbours are counted within 1.32 times the cation's usual distance to its three nearest anions, and their means are over the cations. The mean bond length averages each kind of bond's median. The formation energy is from the elements' crystals and molecules, whose runs had their own cutoff and k-meshes, with no correction. The electrons' responses are plain r²SCAN's. The spectrum is of independent electrons on a finer mesh, with the empty bands raised by HSE06's shift. Tauc's line is fitted where α is 30,000 to 200,000 per cm, and no gap is given where it ends well below the cells' lowest transitions. The index is at 633 nm, from ε∞ in a finite field, with that spectrum's dispersion.", "check_against_measurements": {"summary": "Against measurements on dense films and bulk glasses of oxides and oxynitrides, this method's mean error, and its root-mean-square error in a change, were: density 1% low and 5% (45 cases); Young's modulus 18% low and 21% (29 cases); index 1% high and 3% (34 cases); dielectric constant κ 3% low and 37% (76 cases); Tauc gap 13% low and 23% (31 cases, and 1 with no value). Over amorphous materials of all sorts, they were 1% high and 2% for 50 bond lengths, and 1% high and 13% for 53 coordination numbers. No formation energy or thermal conductivity was compared.", "properties": {"density": {"bar": "met", "least_change_taken_as_resolved": "12%"}, "Young's modulus": {"bar": "missed, with an error in a change of 21% (23% among films), against a bar of 11% and 64% for predicting no change", "least_change_taken_as_resolved": "26%"}, "refractive index": {"bar": "missed, with an error in a change of 4.1% among films, against a bar of 3.5% and 19% for predicting no change", "least_change_taken_as_resolved": "7%"}, "dielectric constant κ": {"bar": "missed, with an error in a change of 37% (45% among films), against a bar of 15% and 90% for predicting no change", "least_change_taken_as_resolved": "57%"}, "mean bond length": {"bar": "missed, with an error in a change of 2.7% among films, against a bar of 2% and 22% for predicting no change", "least_change_taken_as_resolved": "4%"}, "mean coordination number": {"bar": "missed, with an error in a change of 13% (15% among films), against a bar of 10% and 69% for predicting no change", "least_change_taken_as_resolved": "17%"}}}, "atoms_in_the_cell": {"In": 38, "Mg": 3, "O": 60}, "density_g_per_cm3": 6.781, "youngs_modulus_gpa": 110.224, "mean_coordination": 5.488, "mean_bond_length_angstrom": 2.143, "formation_energy_ev_per_atom": -1.847, "bulk_modulus_gpa": 103.104, "shear_modulus_gpa": 41.694, "failures": [], "structure_from_the_learned_potential": {"cubic_cell_side_angstrom": 10.998, "positions_angstrom": {"In": [[3.248, 5.97, 5.677], [0.274, 7.881, 7.771], [9.192, 6.706, 2.054], [2.36, 2.604, 5.868], [0.922, 9.268, 1.461], [8.766, 9.509, 3.56], [5.652, 8.57, 4.252], [8.451, 5.551, 9.321], [9.204, 3.502, 0.893], [6.084, 10.138, 9.282], [9.008, 8.968, 10.024], [3.228, 5.185, 9.525], [10.566, 1.261, 3.469], [0.209, 4.873, 6.617], [0.517, 7.638, 4.543], [8.465, 2.763, 6.035], [10.832, 0.239, 6.72], [3.77, 1.831, 9.031], [8.191, 6.506, 5.587], [6.622, 4.335, 3.407], [3.88, 10.553, 0.855], [0.456, 5.991, 10.464], [7.575, 1.607, 8.735], [0.175, 2.891, 8.924], [4.227, 2.624, 2.825], [6.988, 0.984, 2.591], [2.447, 10.772, 3.999], [8.288, 9.552, 6.862], [5.811, 7.431, 7.58], [3.281, 9.313, 6.63], [1.179, 10.622, 9.629], [5.405, 1.008, 5.779], [6.186, 3.682, 10.972], [1.364, 4.849, 2.984], [5.636, 4.446, 6.863], [6.142, 7.446, 0.607], [1.36, 2.35, 0.877], [3.276, 7.225, 1.872]], "Mg": [[9.859, 4.166, 3.857], [3.141, 8.147, 9.609], [9.299, 0.549, 0.377]], "O": [[3.424, 1.569, 4.364], [10.651, 5.969, 3.448], [10.637, 10.058, 10.959], [0.913, 3.921, 4.843], [2.376, 9.422, 10.866], [6.607, 2.641, 6.941], [9.077, 0.236, 2.303], [7.575, 2.234, 1.04], [10.615, 8.705, 2.955], [2.63, 1.093, 10.649], [2.928, 9.352, 2.445], [8.087, 7.508, 3.672], [6.126, 2.289, 4.079], [5.338, 4.119, 1.85], [7.928, 3.441, 9.732], [4.588, 3.657, 9.579], [9.9, 7.675, 6.106], [6.946, 8.245, 5.959], [10.844, 3.196, 2.292], [7.241, 5.825, 7.591], [1.241, 7.024, 1.182], [9.659, 5.435, 0.313], [5.626, 1.137, 9.625], [5.258, 7.408, 2.538], [5.38, 9.336, 0.081], [4.372, 7.668, 5.763], [1.849, 9.231, 8.16], [4.412, 10.234, 5.115], [8.092, 10.927, 9.985], [1.487, 4.056, 10.397], [1.591, 9.337, 5.292], [1.063, 1.094, 8.246], [1.183, 0.499, 2.265], [3.725, 1.323, 7.058], [9.483, 1.848, 7.58], [10.289, 4.751, 8.521], [6.801, 5.73, 10.658], [9.29, 4.675, 5.713], [9.352, 10.574, 5.321], [8.964, 2.395, 4.137], [10.476, 2.059, 10.795], [4.328, 5.842, 7.746], [6.456, 5.358, 5.11], [10.083, 9.753, 8.046], [8.409, 4.728, 2.554], [4.529, 8.927, 8.348], [6.807, 10.222, 3.665], [4.958, 0.97, 1.809], [8.205, 8.123, 0.815], [3.965, 4.062, 5.512], [2.468, 6.482, 3.719], [6.807, 0.04, 7.257], [4.011, 6.764, 10.894], [1.827, 6.707, 9.092], [0.878, 1.077, 5.141], [1.709, 3.683, 7.568], [7.367, 8.534, 8.69], [10.001, 7.249, 9.353], [1.333, 6.609, 6.297], [2.605, 3.582, 1.991]]}}, "structure_relaxed_by_dft": {"cubic_cell_side_angstrom": 10.973, "positions_angstrom": {"In": [[3.244, 5.965, 5.679], [0.288, 7.856, 7.764], [9.175, 6.688, 2.055], [2.349, 2.595, 5.844], [0.926, 9.243, 1.476], [8.736, 9.485, 3.554], [5.633, 8.547, 4.242], [8.432, 5.536, 9.296], [9.174, 3.49, 0.887], [6.078, 10.128, 9.288], [8.99, 8.94, 10.012], [3.23, 5.181, 9.498], [10.568, 1.251, 3.44], [0.183, 4.85, 6.573], [0.518, 7.628, 4.549], [8.412, 2.709, 5.967], [10.841, 0.217, 6.691], [3.748, 1.818, 8.985], [8.156, 6.485, 5.586], [6.516, 4.496, 3.373], [3.888, 10.539, 0.867], [0.458, 5.967, 10.442], [7.579, 1.6, 8.688], [0.164, 2.878, 8.884], [4.236, 2.624, 2.824], [7.019, 1.038, 2.639], [2.46, 10.747, 3.988], [8.282, 9.521, 6.857], [5.782, 7.432, 7.562], [3.28, 9.36, 6.636], [1.16, 10.607, 9.627], [5.399, 1.007, 5.746], [6.172, 3.603, 10.905], [1.344, 4.864, 2.95], [5.611, 4.428, 6.89], [6.13, 7.405, 0.588], [1.37, 2.352, 0.862], [3.283, 7.2, 1.88]], "Mg": [[9.81, 4.145, 3.834], [3.124, 8.143, 9.583], [9.256, 0.558, 0.375]], "O": [[3.426, 1.572, 4.35], [10.604, 5.958, 3.471], [10.605, 10.028, 10.956], [0.895, 3.905, 4.808], [2.372, 9.401, 10.863], [6.581, 2.625, 6.928], [9.074, 0.216, 2.296], [7.579, 2.183, 1.001], [10.591, 8.68, 2.957], [2.645, 1.092, 10.627], [2.95, 9.309, 2.457], [8.049, 7.485, 3.667], [6.126, 2.357, 4.089], [5.315, 4.102, 1.789], [7.94, 3.423, 9.69], [4.6, 3.656, 9.472], [9.863, 7.651, 6.111], [6.925, 8.237, 5.952], [10.82, 3.194, 2.272], [7.215, 5.808, 7.579], [1.24, 6.959, 1.212], [9.645, 5.414, 0.323], [5.618, 1.167, 9.623], [5.277, 7.315, 2.552], [5.396, 9.32, 0.119], [4.336, 7.688, 5.764], [1.852, 9.222, 8.162], [4.406, 10.217, 5.083], [8.084, 10.9, 9.94], [1.507, 4.04, 10.362], [1.563, 9.345, 5.31], [1.08, 1.09, 8.222], [1.206, 0.481, 2.241], [3.704, 1.244, 7.031], [9.481, 1.844, 7.52], [10.274, 4.751, 8.495], [6.792, 5.676, 10.645], [9.223, 4.634, 5.686], [9.339, 10.55, 5.311], [8.934, 2.352, 4.073], [10.47, 2.038, 10.756], [4.303, 5.856, 7.734], [6.36, 5.417, 5.127], [10.078, 9.73, 8.04], [8.355, 4.718, 2.552], [4.521, 8.944, 8.353], [6.787, 10.225, 3.681], [4.979, 0.972, 1.823], [8.185, 8.1, 0.827], [3.951, 4.043, 5.528], [2.468, 6.47, 3.723], [6.8, 0.035, 7.239], [4.005, 6.761, 10.866], [1.82, 6.702, 9.073], [0.887, 1.084, 5.115], [1.701, 3.673, 7.537], [7.34, 8.495, 8.697], [9.981, 7.229, 9.344], [1.318, 6.588, 6.289], [2.599, 3.569, 2.008]]}}, "run_times": ["melt and quench on the learned potential PET-MAD-S 1.6 (with VASP's single points, to correct its pressure), 6 runs (101 to 103 atoms): 3,262 to 6,372 s each on 16 vCPUs (AMD EPYC).", "r²SCAN+rVV10 relaxation in VASP, 6 runs (101 to 103 atoms): 424 to 3,306 s each on 16 vCPUs (AMD EPYC, Intel Xeon).", "r²SCAN response to a field in VASP, 4 runs (101 to 103 atoms): 1,162 to 2,603 s each on 16 vCPUs (AMD EPYC, Intel Xeon).", "r²SCAN+rVV10 force constants in VASP, 4 runs (101 to 103 atoms): 799 to 1,240 s each on 16 vCPUs (AMD EPYC, Intel Xeon).", "r²SCAN+rVV10 elastic constants in VASP, 6 runs (101 to 103 atoms): 1,288 to 2,867 s each on 16 vCPUs (AMD EPYC).", "HSE06 levels in VASP, 4 runs (101 to 103 atoms): 359 to 513 s each on 16 vCPUs (AMD EPYC).", "r²SCAN optical spectrum in VASP, 4 runs (101 to 103 atoms): 1,341 to 2,022 s each on 16 vCPUs (AMD EPYC)."]}